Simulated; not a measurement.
{"formula": "FeCl3", "space_group": "R-3", "property": "magnetic ordering temperature, exchange couplings and magnons", "method": {"name": "r²SCAN+U+rVV10 (U = 2.5 eV on Fe) fit to collinear orders' energies, with a classical Monte Carlo", "program": "The DFT code and UppASD 6.0.2", "known_error": "On oxides and fluorides with a U it was mostly too low, and came within a quarter of the measured ordering temperature for 7 of 9 in our first test but only 1 of 11 in a second, where it gave 0.1 to 2 times the measured one, and it was far too high for a ferromagnetic iodide."}, "notes": ["The couplings are from the energies of collinear orders, with the relaxed crystal held. 14 runs were made, in cells of up to 32 atoms. The k-meshes have 16 to 64 points.", "The Curie–Weiss temperature is much rougher than an ordering temperature, and can have the wrong sign where couplings compete.", "With the same couplings, quantum spins S would have mean-field and Curie–Weiss temperatures (S + 1)/S times as large as these classical ones.", "With a U the couplings and magnons may still be too strong. Classical spins order too low, which can hide that in the temperature.", "The remaining notes are on the crystal's structure and ground state.", "In our tests on five chlorides and bromides, the gap in r²SCAN with a U was up to 1.5 eV too narrow.", "r²SCAN+U+rVV10 can choose the wrong magnetic order, or give one to a crystal that really has none."], "caution": "Some of these results are doubtful; see the notes after them.", "structure": {"cell": {"a": 6.071, "c": 17.353}, "sites": [["Fe", "6c", 0, 0, 0.1665], ["Cl", "18f", 0.0006, 0.3556, 0.4212]], "relaxed_in": "r²SCAN+U+rVV10 (U = 2.5 eV on Fe)", "starting_structure": "a measured one from the Crystallography Open Database"}, "values": {"neel_temperature_K": null}, "measured": ["The measured magnetic order is antiferromagnetic, helical, k = (4/15, 1/15, 3/2), at 5 K, by neutron scattering, on a single crystal (Gao et al., arXiv:2112.11327, 2021).", "The measured Néel temperature is about 8 K, by neutron scattering, on a single crystal (Gao et al., arXiv:2112.11327, 2021).", "The measured Weiss temperature is −17 K, from the magnetic susceptibility, on a single crystal (Gao et al., arXiv:2112.11327, 2021).", "A real order can be non-collinear, or repeat over a longer distance than any of the few arrangements that are calculated.", "A measured Weiss temperature is the intercept of a fit, and depends on the range that is fitted and on the crystal field as well as on the exchange."], "ground_state": {"method": "r²SCAN+U+rVV10", "program": "dft", "energy_above_hull_meV_per_atom": 0, "magnetic_order": "antiferromagnetic"}, "notes_on_the_results": {"notes": ["The fit is too poor for any of the figures below to be given as a value. Such a misfit comes from couplings of more than two spins, from orbitals that are filled differently in different orders, or from longer couplings than could be fitted.", "They are fitted to E = −Σ J e·e over pairs of unit vectors, so a positive J favours parallel spins. There are 6 couplings, out to 7.0 Å, which take in those of longer bonds. Of the couplings, 3 are too small to tell from none, and taken as none. The fit misses the energies by 1.1 meV per spin, where those energies span 18 meV per spin. The spins are Fe 5.0 μB, by the orders' net moments.", "The chief couplings in meV, each with the first atom's number of such neighbours and how their spins lie: Fe–Fe +4.94 (3 at 3.50 Å, parallel), −0.63 (6 at 6.07 Å, parallel), −0.67 (3 at 6.77 Å, opposed).", "All of one atom's couplings add up to: Fe +13.0 meV. In such a sum each counts as positive where it favours this order. In the model, parallel spins lie 2.0 meV per spin above this order, with the structure held.", "In the model this order is stable against every small turn, so no spiral, canting or other order lies lower.", "In a classical Monte Carlo (UppASD) it orders at 25 K, against 50 K in mean field. The Curie–Weiss temperature is +35 K.", "Magnons, by UppASD's linear spin-wave theory without anisotropy: their band is 13 meV wide, and long waves travel at 0.66 km/s in the fastest direction and 0.50 in the slowest."]}, "run_times": {"this_property": ["r²SCAN+U+rVV10 single point, 5 runs (spin-polarised): from 9 s (8 atoms, 4×4×4 k-mesh) to 15 s (16 atoms, 32 k-points) on 4 vCPUs (AMD EPYC), summing to 61 s.", "r²SCAN+U+rVV10 single point, 9 runs (spin-polarised): from 6 s (16 atoms, 24 k-points) to 10 s (32 atoms, 16 k-points) on 16 vCPUs (AMD EPYC), summing to 75 s.", "UppASD, classical Heisenberg Monte Carlo temperature scan with the model's ground state and spin waves (4 spins and 24 couplings per cell, supercells of some thousands of spins): 18 s on 16 vCPUs (AMD EPYC).", "Together these used 29 vCPU-minutes."]}}